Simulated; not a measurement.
{"formula": "Ca3(PO4)2", "space_group": "R-3m", "property": "point defect", "of": {"defect": "Ca vacancy", "site": ["Ca", "6c", 0, 0, 0.2032]}, "method": {"name": "r²SCAN supercell at one k-point, searched from several starting structures in PBEsol, corrected for its size, and set against HSE06's band edges", "program": "VASP 6.6.1, with our DFT code for the band edges and the permittivity, and pydefect 0.10.1 for the correction", "known_error": "This sort of defect wasn't checked systematically, but donors' levels deeper than 0.1 eV were 0.4 eV from measured ones on average, and anion vacancies' 0.6 eV, and localised holes were up to 0.8 eV too deep; formation energies were 0.5 eV off for Schottky and Frenkel pairs, nearly all in halides, and a like calculation of neutral oxygen vacancies was 0.8 eV off."}, "notes": ["The remaining notes are on the crystal's structure and ground state.", "The measured crystal that matches it was made under high pressure, and may be only metastable at normal pressure.", "A real form can lie above another if it is made at high pressure or temperature. DFT can also misrank two forms, as r²SCAN puts rutile above anatase, and hcp Co above bcc.", "The gap in r²SCAN is typically 20 to 30% too narrow, by our tests."], "caution": "Some of these results are doubtful; see the notes after them.", "values": {"host_band_gap_eV": 7.48, "stable_charges": [0, -1, -2], "further_charges_may_be_stable": true, "transition_levels": [{"charges": "0/-1", "above_valence_band_eV": null, "below_conduction_band_eV": null}, {"charges": "-1/-2", "above_valence_band_eV": 1.65, "below_conduction_band_eV": 5.83, "kind": "hole localised at the defect"}], "formation_energy_with_fermi_level_at_valence_band_top_eV": {"+1": 3.57, "0": null, "-1": 3.67, "-2": 5.32}, "formation_energy_with_fermi_level_in_mid_gap_eV": -2.17, "growth_for_these_energies": {"favours_the_defect": "most", "chemical_potentials_from_elements_at_0_K_eV": {"Ca": -6.47}, "in_equilibrium_with": ["O₂ gas at 1000 K and 1 bar", "solid Ca₂P₂O₇"]}, "opposite_growth": {"chemical_potentials_from_elements_at_0_K_eV": {"Ca": -2.92}, "in_equilibrium_with": ["solid Ca₁₀O(PO₄)₆ from the Materials Project", "solid CaP₇ (structure by analogy)"], "adds_to_formation_energy_eV": 3.55}, "unpaired_electrons": {"-1": 1, "-2": 0}, "capture_of_a_carrier": {"charge_before": -1, "captures": "electron", "zero_phonon_line_eV": 5.83, "relaxation_energy_eV": 1.62, "mean_phonon_energy_meV": 79, "huang_rhys_factor": 20.6, "classical_barrier_to_nonradiative_capture_eV": 2.75, "emission_peak_if_radiative_eV": 4.22, "emission_width_at_300_K_eV": 0.88}}, "structure": {"cell": {"a": 5.245, "c": 18.638}, "sites": [["Ca", "3a", 0, 0, 0], ["Ca", "6c", 0, 0, 0.2032], ["P", "6c", 0, 0, 0.4051], ["O", "6c", 0, 0, 0.3233], ["O", "18h", 0.1602, 0.8398, 0.567]], "relaxed_in": "r²SCAN", "starting_structure": "a measured one from the Crystallography Open Database"}, "ground_state": {"method": "r²SCAN", "program": "our DFT code", "energy_above_hull_meV_per_atom": 15, "magnetic_order": "none"}, "notes_on_the_results": {"notes": ["Charges from +2 to −2 were calculated, in a supercell of 78 atoms whose images lie 10.1 Å apart. There, at one mean-value k-point, away from Γ, VASP relaxed 31 defect structures with PBEsol, and then, with r²SCAN, the best at each charge that the defect held. A relaxation stops, often at its first step in the second functional, once it is predicted to gain under 4 meV more in the first or 8 meV in the second, and that gain is counted. One that runs out of steps may have up to 50 meV left. The size correction (after Kumagai and Oba) uses a static permittivity of 9 to 35 by axis. Of two sites it is on the one that is lowest at a charge of −2, by 1.91 eV in PBEsol. Its other charges were started only there, and on another site its levels may differ.", "Aligned by the mean electrostatic potential, HSE06's valence-band top lies 0.82 eV below r²SCAN's, and its conduction-band bottom 0.34 eV above r²SCAN's, whose gap is 6.32 eV with the supercell's settings. Unless it is said below, a deep level stays put while those edges move, so its depth changes by that edge's shift.", "The level (0/−1) isn't given: a further hole may well be held like the one before it, but this method can't show how deeply. At the level (−1/−2) the hole is localised on a single O (one with 3 Ca and 1 P neighbours). Its energy is taken from the orbital that it empties, in the distorted cell with that orbital filled, since r²SCAN would spread it out, and moves with the valence-band top from r²SCAN to HSE06.", "At a charge of −2, its 10 nearest O (at first 2.24 to 2.68 Å away) move about 0.1 Å outwards. At a charge of +1, with one unpaired electron and 89% of the atoms' spin on two O, one O atom nearby moves 1.3 Å towards the site, and then has 1 O at 1.35 Å, while 2 other O atoms move 0.7 to 0.9 Å. At a charge of −1 the defect has the localised hole. 74% of its orbital is on one O, with 18% in all on two more O nearby. The first O's bond to P, of 1.51 Å, lengthens by 0.07 Å, and its 3 bonds to Ca, of 2.78 to 2.87 Å, lengthen by between 0.06 and 0.45 Å.", "At a charge of 0 it or the atoms near it can rearrange, but the best such structure that was found misses being stable by 0.26 eV where it comes nearest: one O atom nearby moves 1.2 Å, and then has 1 O at 1.51 Å and 1 P at 1.67 Å, while one other O atom moves 1.0 Å towards the site.", "At a charge of −1 the defect can capture an electron from the conduction-band bottom, which frees 5.83 eV. The atoms then move, by 3.7 amu^½ Å in mass-weighted distance, and give 1.62 eV to phonons, so the emission peaks at 4.22 eV. Of that relaxation, 0.53 eV is the correction for the cell's size, mostly for the ions' polarisation beyond it. The motion and its forces are only those within the cell. By the forces that set off that motion, the phonons' mean energy is 79 meV, and so the Huang–Rhys factor is 21. That makes the band 0.84 eV wide at half its height in the cold, and 0.88 eV at 300 K. The two states' parabolas cross 2.7 eV up, which is the classical barrier to capture without light. Any error in HSE06's gap passes into these energies. Stiff modes rule the phonons' mean energy, so the Huang–Rhys factor is a lower bound. The electron is taken from its band's edge, though by this method it first traps itself in this crystal, by 0.55 eV, which would lower the zero-phonon line by as much. In our tests in GaN, this method's emission peaks were 0.15 to 0.9 eV too low.", "At a charge of +2 at least one starting structure didn't settle, or rearranged the whole cell, and is left out. At a charge of 0 or above, the vacancy's holes can bond the anions around it in many ways. So further starting structures brought those anions together, or moved one towards the empty site. The most promising new structures, if any, were also relaxed in r²SCAN, and count where it finds them clearly lower. A still lower one isn't ruled out.", "These further numbers aren't settled. By r²SCAN's own states, at +2, +1, 0 and −2, without the trapped one, (+1/0) lies 0.29 eV above the valence-band top, and (0/−2) lies 0.73 eV above the valence-band top.", "By this method a hole also traps itself in the perfect crystal, by 0.99 eV, so no more than the rest of its depth binds it to the defect. Whether a charge more positive than 0 is stable isn't known, since that turns on an energy that this method can't give.", "These numbers aren't settled, and are only for information. With the Fermi level at the valence-band top, the formation energy came out at 3.60 eV or less at a charge of 0. A bound isn't a run's energy, but that of the next charge with a weakly bound carrier added.", "O₂ is taken as no richer than at 1000 K and 1 bar, and all else is at 0 K. With the Fermi level less than 4.82 eV below the conduction-band bottom its energy is below zero, so it would form until it had pushed the Fermi level back.", "Only the nearest neighbours are listed, so longer bonds may be left out. HSE06 often makes so wide a gap too narrow, by a few tenths of an eV or, in the widest, by over 2 eV, so levels may lie further from one edge or both than is given, and one just inside the true gap may be missed. The edges' error also passes into the formation energies of charged states, and of those with a shallow or localised carrier.", "The remaining notes are on the crystal's structure and ground state.", "The crystal lies 15 meV per atom above another structure of this formula, one from the Materials Project in space group R3."]}, "run_times": {"this_property": ["Our DFT code, r²SCAN single point (13 atoms, 108 k-points): 6 s on 4 vCPUs (Intel Xeon).", "Our DFT code, HSE06 single point with band energies (13 atoms, 36 k-points, bands at 1 k-point): 14 s on 16 vCPUs (AMD EPYC).", "Our DFT code, r²SCAN single point with band energies (13 atoms, 196 k-points, bands at 4 k-points): 7 s on 4 vCPUs (Intel Xeon).", "Our DFT code, r²SCAN DFPT Γ-point phonons, permittivity and Born charges with their ground state (13 atoms, 108 k-points, further k-points of its own for the field's response): 18 s on 16 vCPUs (AMD EPYC).", "pydefect, finite-size charge corrections, 29 runs: 2 to 4 s each on 4 vCPUs, summing to 72 s.", "Its runs, timed or not, include those on the perfect crystal, and any on an element, but not those behind its hull of competing phases."]}}